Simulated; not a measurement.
{"formula": "C7H7AsO4", "space_group": "P2_1/c", "property": "orbital make-up of the electronic states", "method": {"name": "r²SCAN+rVV10, with Löwdin's projections of the states", "program": "our DFT code", "known_error": "In our tests on 61 crystals, our DFT code and VASP agreed within 0.05 eV on a centre and 1 point on a share nine times in ten, but another choice of orbitals often changes a share by 10 to 60% of itself, and typically moves a centre by 0.1 eV, or by 0.3 for an early metal's d and 0.7 for a metal's p."}, "notes": ["Our DFT code projects the states on free atoms' orbitals, made orthogonal by Löwdin's method, and our own script averages over energy, so counts and shares are approximate.", "A shell's centre is the mean energy of the middle 80% of its filled states, over all its element's atoms, and its marks are the means around their 10% and 90% points. Its count includes its share of the bonds, so a formally empty shell has one too.", "What a shell has below the lowest energy that is counted, as in the 2s bands of N, O and F, is left out, so its count can be short.", "Energies are from the valence-band top, and states are counted down to −12 eV, or −17 for As 4s. A shell may have gaps between its marks, so its centre is a mean and needn't be a level. Weight in a distant band can pull a mark far out, and the centre too.", "The shares of the highest filled and the lowest empty state are means over any states that are degenerate with them. Those within 0.3 eV can differ, since a flatter band nearby can outweigh that state.", "The rest of the states lies in shells that aren't named, such as most elements' outer s, or in no orbital, as between the atoms.", "The remaining notes are on the crystal's structure and ground state.", "In a crystal of molecules, the gap in r²SCAN+rVV10 was typically 35 to 45% narrower than by G₀W₀ in our tests."], "values": {"filled_shells": {"C 2p": {"electrons_per_atom": 2.7, "centre_eV": -4.34, "lower_mark_eV": -9.3, "upper_mark_eV": -0.7}, "H 1s": {"electrons_per_atom": 0.6, "centre_eV": -5.8, "lower_mark_eV": -9.3, "upper_mark_eV": -2.7}, "As 4s": {"electrons_per_atom": 1.5, "centre_eV": -7.93, "lower_mark_eV": -11.5, "upper_mark_eV": -0.5}, "As 4p": {"electrons_per_atom": 2.1, "centre_eV": -3.26, "lower_mark_eV": -7.2, "upper_mark_eV": -0.4}, "O 2p": {"electrons_per_atom": 4.8, "centre_eV": -3.9, "lower_mark_eV": -7.9, "upper_mark_eV": -1.1}}, "shares_within_0.3_eV_of_the_valence_band_top_percent": {"C 2p": 64, "O 2p": 16, "As 4p": 12, "As 4s": 7, "H 1s": 1, "the rest": 1}, "shares_within_0.3_eV_of_the_conduction_band_bottom_percent": {"C 2p": 72, "O 2p": 19, "As 4p": 4, "the rest": 5}, "shares_of_the_highest_filled_state_percent": {"C 2p": 89, "O 2p": 6, "As 4p": 3, "As 4s": 2, "the rest": 1}, "shares_of_the_lowest_empty_state_percent": {"C 2p": 70, "O 2p": 19, "As 4p": 5, "H 1s": 1, "the rest": 6}}, "structure": {"cell": {"a": 4.973, "b": 15.369, "c": 10.689, "beta": 113.45}, "sites": [["C", "4e", 0.0272, 0.002, 0.3415], ["C", "4e", 0.1034, 0.0797, 0.6725], ["C", "4e", 0.1374, 0.5705, 0.2358], ["C", "4e", 0.3921, 0.0934, 0.7634], ["C", "4e", 0.414, 0.1334, 0.0974], ["C", "4e", 0.4433, 0.5251, 0.6583], ["C", "4e", 0.4268, 0.5566, 0.3268], ["H", "4e", 0.0159, 0.7185, 0.5606], ["H", "4e", -0.0214, 0.1331, 0.6101], ["H", "4e", 0.2516, 0.0116, 0.4127], ["H", "4e", 0.218, 0.5344, 0.5876], ["H", "4e", 0.4354, 0.1949, 0.5152], ["H", "4e", 0.4118, 0.6809, 0.0821], ["H", "4e", 0.4886, 0.1577, 0.7731], ["As", "4e", 0.0179, 0.6913, 0.2371], ["O", "4e", 0.1215, 0.7268, 0.1034], ["O", "4e", 0.1564, 0.1313, 0.0146], ["O", "4e", 0.4287, 0.1571, 0.4407], ["O", "4e", 0.4318, 0.7056, 0.3729]], "relaxed_in": "r²SCAN+rVV10", "starting_structure": "a measured one from the Crystallography Open Database"}, "ground_state": {"method": "r²SCAN+rVV10", "program": "our DFT code", "energy_above_hull_meV_per_atom": 171, "magnetic_order": "none"}, "notes_on_the_results": {"notes": ["The remaining notes are on the crystal's structure and ground state.", "Its volume ends 7% smaller than in the measured structure from which it began. The calculation leaves out thermal and zero-point expansion."]}, "run_times": {"this_property": ["Our DFT code, r²SCAN+rVV10 single point with density of states (76 atoms, 45 k-points, 264-point k-mesh for the density of states): 5.7 min on 16 vCPUs (Intel Xeon)."]}}